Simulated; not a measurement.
{"formula": "Sr2(VO)3(SeO3)5", "space_group": "Pnma", "property": "relaxed structure and ground state", "method": {"name": "r²SCAN+U (U = 1 eV on V)", "program": "dft", "in_general": "The crystal is relaxed with density functional theory in a plane-wave PAW code, using r²SCAN+U, with spin. That is r²SCAN, a meta-GGA functional, with Dudarev's U of 1.4 eV on Ti, 1 eV on V, 1 eV on Cr, 1.7 eV on Mn, 2.5 eV on Fe, 2.3 eV on Co, 2.4 eV on Ni, 2.7 eV on Mo and 3 eV on W. DFT starts from a learned potential's guess (PET-MAD or PET-OMat) where that lies near the starting structure, and from the starting structure too where the guess goes far. A few collinear magnetic orders are tried wherever a moment survives, and the relaxation keeps the starting symmetry unless such an order, or an order of the orbitals, lowers it. All this is at 0 K, for perfectly ordered crystals, without zero-point energy, spin–orbit coupling or long-range dispersion forces. Each U acts on the metal's d orbitals, made orthogonal to its neighbours' orbitals. Shinagawa et al. fitted the values to oxides' enthalpies and cathodes' voltages (2026, arXiv:2611.35542), and we refitted V's and Fe's to measured enthalpies, since theirs act on other orbitals and are too strong on these. With a U the d electrons can settle in several states. So where a magnetic ion's electrons have a choice of orbitals, or a magnet has little or no gap, the DFT code searches for the lowest state within the cell. Where its orbitals have less symmetry than the crystal, the atoms are free to follow. Bonding puts some charge into orbitals that are formally empty, most often under 0.4 of an electron for each orbital and spin, but up to about 0.75 in those that point at the anions around trivalent or tetravalent Mn or Ni. So a d shell's printed occupations add up to more than its ion's count, by about 0.3 for a divalent ion in an oxide, 1 for a trivalent one, 2 for a tetravalent one, and 2 to 4.5 where it is formally empty.", "caveats": ["The reference energies of O₂, F₂, Cl₂ and each metal with a U, and most values of U, were fitted to measured formation enthalpies, which may have included this crystal's."]}, "caution": "Some of these results are doubtful; see the notes after them.", "values": {"volume_Å3_per_atom": 14.56, "density_g_per_cm3": 4.12, "formation_energy_eV_per_atom": -1.853, "band_gap_eV": 2.42, "least_direct_gap_eV": 2.42, "magnetic_order": "antiferromagnetic", "net_spin_moment_μB_per_formula_unit": 0.0, "largest_atomic_spin_moment_μB": 0.72}, "structure": {"cell": {"a": 16.825, "b": 10.676, "c": 9.076}, "sites": [["Sr", "4c", 0.1906, 0.25, 0.1056], ["Sr", "4c", 0.2811, 0.25, 0.6421], ["V", "4c", 0.4781, 0.25, 0.5213], ["V", "8d", 0.1591, 0.5072, 0.4666], ["Se", "4c", 0.0615, 0.25, 0.5993], ["Se", "8d", 0.0476, 0.0193, 0.1816], ["Se", "8d", 0.1844, 0.5205, 0.8189], ["O", "4c", 0.0418, 0.25, 0.7785], ["O", "4c", 0.432, 0.25, 0.366], ["O", "8d", 0.0598, 0.1151, 0.0296], ["O", "8d", 0.086, 0.6028, 0.4551], ["O", "8d", 0.0913, 0.6151, 0.1174], ["O", "8d", 0.1231, 0.0855, 0.2795], ["O", "8d", 0.1311, 0.13, 0.5996], ["O", "8d", 0.2164, 0.5667, 0.646], ["O", "8d", 0.2395, 0.62, 0.9191], ["O", "8d", 0.248, 0.1052, 0.8581]], "relaxed_in": "r²SCAN+U (U = 1 eV on V)", "starting_structure": "a measured one from the Crystallography Open Database", "before_relaxation": {"space_group": "Pnma", "cell": {"a": 16.921, "b": 10.644, "c": 9.059}, "sites": [["Sr", "4c", 0.191, 0.25, 0.1143], ["Sr", "4c", 0.2824, 0.25, 0.6449], ["V", "4c", 0.4794, 0.25, 0.5207], ["V", "8d", 0.1593, 0.5076, 0.4694], ["Se", "4c", 0.0628, 0.25, 0.6036], ["Se", "8d", 0.0471, 0.0187, 0.1825], ["Se", "8d", 0.1854, 0.5195, 0.8214], ["O", "4c", 0.044, 0.25, 0.7813], ["O", "4c", 0.4323, 0.25, 0.368], ["O", "8d", 0.0604, 0.1154, 0.0331], ["O", "8d", 0.0889, 0.6065, 0.4646], ["O", "8d", 0.0898, 0.6157, 0.1191], ["O", "8d", 0.1215, 0.0827, 0.2831], ["O", "8d", 0.1302, 0.1305, 0.6005], ["O", "8d", 0.2172, 0.5653, 0.6505], ["O", "8d", 0.2394, 0.6199, 0.9219], ["O", "8d", 0.2482, 0.1059, 0.8604]]}}, "measured": ["The calculation began from the structure of COD 4317369 (Zhang et al., Inorganic Chemistry, 2010, doi:10.1021/ic1020737)."], "notes_on_the_results": {"notes": ["Relaxed Sr₂(VO)₃(SeO₃)₅: space group Pnma, 112 atoms in the primitive cell, 14.56 Å³ per atom, 4.12 g/cm³", "Neighbours: Sr1 has 8 O at 2.53 to 2.89 Å [distorted SrO₈ cube; 2 more O at 3.38 Å]. Sr2 has 8 O at 2.48 to 2.86 Å [distorted SrO₈ cube]. V1 and V2 have 6 O (1 at 1.60 to 1.61 and 5 at 1.96 to 2.22 Å) [VO₆ octahedron, uneven bonds, angles 69 to 109°]. Se1, Se2 and Se3 have 3 O at 1.66 to 1.75 Å [SeO₃ trigonal pyramid]. O1 has 1 Se at 1.66 Å and 1 V at 2.11 Å (Se–O–V 161°). O2 and O4 have 1 V at 1.60 to 1.61 Å. O3, O5, O6 and O7 have 1 Se at 1.71 to 1.73 Å, 1 V at 1.96 to 2.06 Å (Se–O–V 117 to 136°) and 1 Sr at 2.60 to 2.86 Å. O8 and O9 have 1 Se at 1.68 to 1.73 Å, 1 V at 2.00 to 2.22 Å and 1 Sr at 2.48 to 2.53 Å. O10 has 1 Se at 1.75 Å, 1 V at 2.12 Å (Se–O–V 100°) and 2 Sr at 2.56 and 2.89 Å. The shortest Sr–V distance is 3.49 Å.", "Formation energy: −1.853 eV per atom, from fcc Sr (space group Fm-3m, ferromagnetic in r²SCAN, unlike the real metal; the moments lower it by about 8 meV per atom), V's fitted energy, trigonal Se (space group P3_121) and O₂'s fitted energy.", "Magnetism: undecided, since the lowest states are too close to rank with confidence. One has a net moment of 1.0 μB per formula unit, and the results here are for another, which is antiferromagnetic, with no net moment. Spins are opposed in all of the V2–V2 pairs at 5.19 Å and in half of the V1–V2 pairs at 5.33 Å. The moments within atomic spheres, whose radii are about 0.4 of each atom's shortest bond and so grow with it, are V1 ±0.72, V2 ±0.71, O2 ±0.12, O4 ±0.12 μB. A doubled cell would be over our limit of 160 atoms, so spins that are one cell apart were parallel in every start.", "This is the lowest state found from 44 collinear starts. On the structure relaxed from parallel spins, rougher runs with fewer k-points give the states these energies in meV per V, by the share of pairs that are opposed: this order (all of V2–V2 at 5.19 Å, half of V1–V2 at 5.33 Å, all of V2–V2 at 5.39 Å and all at 5.48 Å), −1.2; all of V2–V2 at 5.19 Å, half of V1–V2 at 5.33 Å, none of V2–V2 at 5.39 Å and all at 5.48 Å, −1.1; half of V2–V2 at 5.19 Å, 3/4 of V1–V2 at 5.33 Å, half of V2–V2 at 5.39 Å and all at 5.48 Å, −1.0; parallel, 0. With the full k-points, and relaxed only where that promised a gain, this state lies 1.2 meV per V below parallel spins. Relaxing this order promised next to no gain, so its structure is the one to which the parallel start relaxed. The gap depends on the order: in r²SCAN+U and on the same k-points, the other state, with a net moment of 1.0 μB per formula unit, has a gap that is 0.14 eV narrower. In the rougher runs, an opposed order at −1.2 meV per V has a gap in r²SCAN+U that is 0.22 eV wider than parallel spins'. The list leaves out further states, from −1.0 up.", "Occupations of the d shells' natural orbitals, out of 1 for each spin, with U = 1 eV on V: V1, majority 0.99, 0.38, 0.29 × 2, 0.22 and minority 0.33, 0.22 × 3, 0.07; V2, majority 0.98, 0.38, 0.31, 0.29, 0.22 and minority 0.32, 0.24, 0.23, 0.21, 0.07.", "These electrons may settle in several states, and this is the lowest that a search found in this cell.", "Band gap (r²SCAN+U): 2.42 eV, direct, at Γ. The valence bands are as high at a point near k = (0, 0, 0.33), to within 0.01 eV. The conduction bands are as low at the zone-boundary point k = (0, 0.5, 0), to within 0.01 eV. Here k is in the reciprocal axes of the conventional cell."]}, "run_times": {"this_calculation": ["The learned potential PET-OMat, first guess at the structure, which DFT may not use (112 atoms): 34 s on 4 vCPUs (AMD EPYC).", "r²SCAN+U single point, 52 runs (112 atoms): from 18 s (4 k-points, light settings) to 8.6 min (24 k-points, spin-polarised) on 16 vCPUs, summing to 62 min.", "r²SCAN+U search for the lowest filling of the orbitals, 2 runs (112 atoms, 2 k-points, spin-polarised, light settings): 69 s to 2.1 min each on 16 vCPUs (Intel Xeon).", "r²SCAN+U relaxation (112 atoms, 8 k-points, spin-polarised, 8 steps): 5.1 min on 16 vCPUs (Intel Xeon).", "r²SCAN+U single point with band energies, 2 runs (112 atoms, 24 k-points, spin-polarised): 9.2 min (bands at 40 k-points) and 11 min (bands at 29 k-points) on 16 vCPUs.", "Together these used 24 vCPU-hours."]}}